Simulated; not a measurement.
{"formula": "MgPtSc2O6", "space_group": "R-3", "property": "band gap", "method": {"name": "HSE06, without phonons or spin–orbit coupling, but for the values that name the coupling", "program": "dft", "known_error": "We have no test on such crystals, and in our tests on nine compounds of Pd, Pt or Ir without moments, none an oxide, fluoride or chloride, HSE06 missed the measured gap by 0.3 eV on average, either way."}, "notes": ["If this gap lies between the filled and the empty d levels of Pt, excitations within that shell can absorb light far below it.", "The change that spin–orbit coupling makes to the gap is from HSE06 made self-consistent with it.", "Coordinates of k are in the reciprocal axes of the conventional cell."], "values": {"band_gap_eV": 3.97, "gap_type": "direct", "valence_top_at": "zone-boundary point k = (0, 0.5, 1)", "conduction_bottom_at": "zone-boundary point k = (0, 0.5, 1)", "least_direct_gap_eV": 3.97, "band_gap_with_spin_orbit_eV": 4.0, "least_direct_gap_with_spin_orbit_eV": 4.0}, "structure": {"cell": {"a": 5.329, "c": 13.891}, "sites": [["Mg", "3a", 0, 0, 0], ["Pt", "3b", 0, 0, 0.5], ["Sc", "6c", 0, 0, 0.2925], ["O", "18f", 0.0251, 0.3049, 0.5919]], "relaxed_in": "r²SCAN", "starting_structure": "a calculated one from the Alexandria database"}, "ground_state": {"method": "r²SCAN", "program": "dft", "energy_above_hull_meV_per_atom": 105, "band_gap_eV": 2.64, "band_gap_with_spin_orbit_eV": 2.63, "magnetic_order": "none"}, "run_times": {"this_property": ["HSE06 single point with band energies, 2 runs (10 atoms): 7 s (50 k-points, bands at 1 k-point) and 16 s (98 k-points, bands at 3 k-points) on 16 vCPUs (AMD EPYC).", "HSE06+SOC single point with band energies (10 atoms, 50 k-points, bands at 1 k-point): 37 s on 16 vCPUs (AMD EPYC).", "Together these used 16 vCPU-minutes."]}}